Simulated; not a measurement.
{"formula": "Na2NpF6", "space_group": "P321", "property": "Mössbauer parameters", "of": {"nucleus": "237Np"}, "method": {"name": "r²SCAN", "program": "dft", "known_error": "In our tests its isomer shifts missed 6 measured ones by 6 mm/s on average, of a range of 92."}, "notes": ["The parameters are for atoms at rest. They are calculated with harder PAW data than usual. Velocities are for the γ ray of 59.54 keV. They are calculated without the U, on the structure and in the magnetic order that r²SCAN+U gave. The coupling is eQVzz, for the ground level's tabulated quadrupole moment Q of +3886 mb (Stone, IAEA, INDC(NDS)-0833, 2021).", "The isomer shift is against NpAl₂, from the density at the nucleus by a straight line that is fitted to the measured shifts of 6 sites. So few sites, of which only one is in a metal, make the known error itself unsure. The one of Np(VI) was missed by 16 mm/s when it was left out of the fit. We haven't compared this nucleus's calculated couplings with measured ones.", "Spin–orbit coupling is left out, which can move the gradients at and beside Np. In our tests it moved some heavy elements' by next to nothing, and Bi's in Bi₂Se₃ by over half.", "The gradients are those of the magnetic state, whose order, uneven filling of the orbitals or slight distortion can give a site a gradient or an asymmetry that the structure's symmetry forbids.", "The remaining notes are on the crystal's structure and ground state.", "The ground state's moments on neptunium are the spins alone, without the orbital moments that spin–orbit coupling brings. The real moments on neptunium, and their order, may be quite different, or they may vanish.", "r²SCAN+U can choose the wrong magnetic order, or give one to a crystal that really has none."], "caution": "The crystal's structure or ground state is in some doubt; see the notes after the results.", "structure": {"cell": {"a": 5.926, "c": 3.7}, "sites": [["Na", "2d", "1/3", "2/3", 0.4445], ["Np", "1a", 0, 0, 0], ["F", "3e", 0.6241, 0, 0], ["F", "3f", 0.2498, 0, 0.5]], "relaxed_in": "r²SCAN+U (U = 1 eV on Np)", "starting_structure": "a calculated one from the Alexandria database"}, "values": {"sites": {"Np": {"isomer_shift_mm_per_s": -4, "quadrupole_coupling_mm_per_s": null}}}, "ground_state": {"method": "r²SCAN+U", "program": "dft", "energy_above_hull_meV_per_atom": 0, "magnetic_order": "antiferromagnetic"}, "notes_on_the_results": {"notes": ["At Np the calculation gives a quadrupole coupling eQVzz of ±7.47 mm/s, from Vzz = ±3.82 and η = 0.98, with Vzz in 10²¹ V/m².", "No quadrupole coupling is given as a value, since the f shell may be partly filled, and this calculation can't be relied on for which of its orbitals are filled.", "No hyperfine field is given, since at Np it usually comes mostly from the 5f electrons' orbital moment, which needs spin–orbit coupling.", "The remaining notes are on the crystal's structure and ground state.", "An order of the f orbitals strains the crystal by up to 0.8% and shifts atoms by up to 0.03 Å, which is averaged out in the structure that is given.", "The electrons with a U may settle in several states, and this is the lowest that a search found in this cell."]}, "run_times": {"this_property": ["r²SCAN single point (18 atoms, 45 k-points, spin-polarised): 2.3 min on 4 vCPUs (Intel Xeon).", "r²SCAN single point (18 atoms, 180 k-points, spin-polarised): 56 s on 16 vCPUs (Intel Xeon).", "r²SCAN single point with electric field gradients (18 atoms, 180 k-points, spin-polarised, 800 eV cutoff): 3.0 min on 16 vCPUs (Intel Xeon).", "Together these used 73 vCPU-minutes."]}}